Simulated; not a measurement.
{"formula": "BiInSe3", "space_group": "R3m", "property": "point defect", "of": {"defect": "Se vacancy", "site": ["Se", "3a", 0, 0, 0.8232]}, "method": {"name": "r²SCAN+rVV10 supercell at one k-point, searched from several starting structures in PBEsol, corrected for its size, and set against HSE06's band edges", "program": "VASP 6.6.1, with our DFT code for the band edges and the permittivity, and pydefect 0.10.1 for the correction", "known_error": "Seven anion vacancies' levels were 0.6 eV from measured ones on average; formation energies were 0.5 eV off for Schottky and Frenkel pairs, nearly all in halides, and a like calculation of neutral oxygen vacancies was 0.8 eV off."}, "notes": ["Only the nearest neighbours are listed, so longer bonds may be left out.", "The remaining notes are on the crystal's structure and ground state.", "The ground state's two gaps alone don't show whether spin–orbit coupling has inverted the bands.", "Without spin–orbit coupling, the gap in r²SCAN+rVV10 of a compound of Pb, Bi or Po can be far wider than the real one, as it is in PbTe and Bi₂Te₃.", "With spin–orbit coupling a gap in r²SCAN+rVV10 is usually too narrow, unless the bands are inverted, so it needn't be nearer the real one than the gap without."], "caution": "Some of these results are doubtful; see the notes after them.", "structure": {"cell": {"a": 4.046, "c": 28.743}, "sites": [["Bi", "3a", 0, 0, 0], ["In", "3a", 0, 0, 0.2021], ["Se", "3a", 0, 0, 0.3886], ["Se", "3a", 0, 0, 0.5968], ["Se", "3a", 0, 0, 0.8232]], "relaxed_in": "r²SCAN+rVV10", "starting_structure": "a calculated one from the Materials Project"}, "values": {"host_band_gap_eV": 1.22, "stable_charges": [2, 0], "further_charges_may_be_stable": true, "transition_levels": [{"charges": "+2/0", "above_valence_band_eV": 0.86, "below_conduction_band_eV": 0.36}], "formation_energy_with_fermi_level_at_valence_band_top_eV": {"+2": -0.14, "0": 1.57}, "formation_energy_with_fermi_level_in_mid_gap_eV": 1.08, "growth_for_these_energies": {"favours_the_defect": "most", "chemical_potentials_from_elements_at_0_K_eV": {"Se": -0.62}, "in_equilibrium_with": ["solid Bi₂Se₃ from the Materials Project", "solid BiIn₂Se₄ (structure by analogy)"]}, "opposite_growth": {"chemical_potentials_from_elements_at_0_K_eV": {"Se": 0.0}, "in_equilibrium_with": ["elemental Se"], "adds_to_formation_energy_eV": 0.62}}, "ground_state": {"method": "r²SCAN+rVV10", "program": "our DFT code", "energy_above_hull_meV_per_atom": 4, "magnetic_order": "none"}, "notes_on_the_results": {"notes": ["Charges from +2 to 0 were calculated, in a supercell of 50 atoms whose images lie 10.7 Å apart. There, at one mean-value k-point, away from Γ, VASP relaxed ten defect structures with PBEsol, and then, with r²SCAN+rVV10, the best at each charge that the defect held. A relaxation stops, often at its first step in the second functional, once it is predicted to gain under 4 meV more in the first or 8 meV in the second, and that gain is counted. One that runs out of steps may have up to 50 meV left. The size correction (after Kumagai and Oba) uses a static permittivity of 13 to 53 by axis. Of three sites it is on the one that is lowest at a charge of +2, by 0.10 and 0.35 eV in PBEsol. Its other charges were started only there, and on another site its levels may differ.", "Aligned by the mean electrostatic potential, HSE06's valence-band top lies 0.16 eV below r²SCAN+rVV10's, and its conduction-band bottom 0.03 eV above r²SCAN+rVV10's, whose gap is 1.03 eV with the supercell's settings. These values leave out spin–orbit coupling, which narrows the ground state's gap by 0.51 eV. Unless it is said below, a deep level stays put while those edges move, so its depth changes by that edge's shift.", "The level (+2/0) takes more than one electron at once (negative U), and there the charge +1 lies 0.35 eV higher by a hydrogen-like estimate.", "At a charge of +2, its 3 nearest In (at first 2.68 Å away) move about 0.4 Å outwards. At a charge of 0, one In atom nearby moves 1.2 Å towards the site, and then has 4 Se at 2.84 to 3.40 Å.", "These energies put the crystal 4 meV per atom above its competing phases of other formulas, which is within the functional's error, so it is taken as level with them, which narrows the chemical potentials' range or fixes them.", "No run was made at a negative charge, since the search stops where PBEsol shows no level of the defect's own for more electrons, so such a state isn't ruled out.", "A separate search, for the crystal's doping limits, found this defect lower, with a formation energy at the valence-band top of 3.29 eV at a charge of −2, though perhaps on another site. So a stable charge or a level may be missing or wrong here.", "With the Fermi level less than 0.07 eV above the valence-band top its energy is below zero, so it would form until it had pushed the Fermi level back."]}, "run_times": {"this_property": ["Our DFT code, r²SCAN single point, 2 runs (5 atoms): 8 s (100 k-points) and 16 s (392 k-points) on 4 vCPUs (AMD EPYC).", "Our DFT code, r²SCAN single point with band energies, 3 runs (5 atoms): from 7 s (144 k-points, bands at 4 k-points) to 13 s (100 k-points, bands at 33 k-points) on 4 vCPUs (AMD EPYC), summing to 32 s.", "Our DFT code, HSE06 single point with band energies (5 atoms, 121 k-points, bands at 7 k-points): 2.3 min on 16 vCPUs (AMD EPYC).", "Our DFT code, r²SCAN DFPT Γ-point phonons, permittivity and Born charges with their ground state (5 atoms, 200 k-points, further k-points of its own for the field's response): 36 s on 16 vCPUs (AMD EPYC).", "pydefect, finite-size charge corrections, 9 runs: 2 to 3 s each on 4 vCPUs, summing to 19 s.", "Its runs, timed or not, include those on the perfect crystal, and any on an element, but not those behind its hull of competing phases."]}}